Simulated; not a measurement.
{"formula": "CeNi2As2", "space_group": "P4/nmm", "property": "magnetic moments under pressure", "method": {"name": "r²SCAN, from cells of slightly less and more volume with the shape and atoms relaxed, at 0 K", "program": "dft", "known_error": "In our tests of r²SCAN on three strongly magnetic metals, the net moment's fall with pressure was within 12% of the measured one in two of them, but three times too small in YFe₂, and in 29 crystals whose d ln m/d ln V was 1 or more, another meta-GGA found no magnetic order in half, and typically differed by a factor of two in the rest."}, "notes": ["The remaining notes are on the crystal's structure and ground state.", "r²SCAN leaves the 4f electron of trivalent Ce at the Fermi level, which can make an insulator a metal. A partly filled 4f shell has several states in r²SCAN, and a calculation can end in one that is up to 0.1 eV per atom above the lowest.", "r²SCAN can give a metal moments that are too large, or that the real one lacks, and can choose the wrong order."], "caution": "The crystal's structure or ground state is in some doubt; see the notes after the results.", "values": {"log_moment_slope_with_log_volume": 1.31, "hydrostatic_bulk_modulus_GPa": 122}, "structure": {"origin_choice": 2, "cell": {"a": 4.221, "c": 9.289}, "sites": [["Ce", "2c", 0.25, 0.25, 0.2459], ["Ni", "2a", 0.75, 0.25, 0], ["Ni", "2c", 0.25, 0.25, 0.6151], ["As", "2b", 0.75, 0.25, 0.5], ["As", "2c", 0.25, 0.25, 0.8709]], "relaxed_in": "r²SCAN", "starting_structure": "a calculated one from the Materials Project"}, "ground_state": {"method": "r²SCAN", "program": "dft", "energy_above_hull_meV_per_atom": 0, "magnetic_order": "antiferromagnetic"}, "notes_on_the_results": {"notes": ["With 2% less and more volume (steps of 0.02 in ln V), and the shape and atoms relaxed, in the same magnetic order, the pressure changes by +2.56 and −2.34 GPa, which is a bulk modulus of 122 GPa. Each 1% of volume changes a by 0.33% and c by 0.34%.", "The integral of the spin density's size, which is 0.21 μB per atom, changes by −2.73% when squeezed and by +2.50% when stretched, so d ln m/d ln V is 1.31.", "The remaining notes are on the crystal's structure and ground state.", "One compound that might be among its lowest competing phases, Ce₆Ni₂₀As₁₃ (from the Materials Project, space group P-6, with 39 atoms in its primitive cell), went uncalculated, so the energy above the hull may be too low.", "Learned potentials relaxed some other structures of this formula and put them higher, and DFT didn't calculate them, so one may still be lower.", "In its magnetic order, a distortion strains the crystal by up to 0.6% and shifts atoms by up to 0.03 Å, which is averaged out in the structure that is given."]}, "run_times": {"this_property": ["r²SCAN relaxation in a fixed cell, 7 runs (20 atoms, 300 k-points, spin-polarised): from 6.7 min (1 step) to 26 min (7 steps) on 16 vCPUs (AMD EPYC), summing to 89 min."]}}